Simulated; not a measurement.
{"property": "XPS core-level shifts at a defect", "host": "β-Si₃N₄", "formula": "Si3N4", "space_group": "P6_3/m", "defect": "Si on a site of N next to a vacancy of N", "symbol": "Si_N–v_N(-2)", "charge": -2, "series": ["Core-level shifts of the host's atoms around native defects in β-Si₃N₄"], "method": "Every value is calculated by DFT, and not measured, in the plane-wave PAW program VASP 6.6.1. The cell has 168 sites, on a lattice from r²SCAN in our DFT code, with one mean-value k-point, a cutoff of 410 eV and the PAW files N and Si_GW. The start is the lowest state of this charge in an earlier search of many sites, shapes and spins, in r²SCAN and HSE06. Its relaxation is in the meta-GGA r²SCAN, as a closed shell. That state's bonds, charges and core levels are used to choose at most three atoms, within 5.5 Å of the defect. On that structure, r²SCAN, the screened hybrid HSE06 and the GGA PBEsol give each one's binding energy as the difference of two total energies (ΔSCF), without and with a whole core hole. Its electron leaves the cell, the valence electrons relax, and the atoms and the other core electrons are held. The hole has no spin, and there is no spin–orbit coupling. Such an energy holds a constant of the PAW file, so only its shift is given, from a reference in the same supercell. Our own code aligns each cell with the perfect one by its far atoms' core levels, and takes out the potential of a charged defect's images, as Kumagai and Oba's point charges (Phys. Rev. B 89, 195205) in the crystal's calculated static permittivity. Bader charges are from critic2, with the smooth valence density summed in the whole density's basins, so they can differ from all-electron ones. The warm-ups start from neutral atoms' density, which in a charged cell draws a harmless warning from VASP's mixer (BRMIX).", "definitions": "A positive shift is to a higher binding energy. It's that between two peaks of one sample, with one Fermi level, in the limit of few defects. A defect that moves the Fermi level also moves all the peaks together, which isn't counted. A charged defect's own potential is counted, with no screening by free carriers or by a nearby defect of the other sign. The initial-state part is from the Kohn–Sham core level in the ground state, and the screening part is the rest, which is negative where the electrons screen the hole better than at the reference. The final state is the one that an SCF with a closed shell reached, and there are no satellites, widths or intensities. Few atoms lie beside a dilute defect, so a shift doesn't show that its peak could be seen. A small v is a vacancy.", "lab_check": "This method missed its lab check, whose mark was a mean miss of 25%. On 36 shifts of a host's atom with one or two known bonds changed, r²SCAN's mean miss was 0.63 eV, or 56% of the measured shifts' mean size (59% in HSE06 and 52% in PBEsol). Of the 34 that were measured at 0.3 eV or more, it gave 33 the right sign and 1 almost no shift, but it gave the smaller shift of Si–H in silicon the wrong sign. All are lines of O, C, Si, Ge or As, so no metal's line was checked, and none was measured at a lone defect in a bulk crystal. They are of the same bond at a surface, at an interface or in a film, where its strain, screening and charge differ. Our shift was too large in 13 of the 14 where our defect was charged (mostly O–H), and too small in 15 of the 22 where it was neutral. On 6 shifts between two forms of a guest, mostly in heavily doped or implanted samples, r²SCAN's mean miss was 2.55 eV (89%), with every sign right. Most of that miss is from two shifts in SiO₂ between forms of opposite charge, which it made about 2.5 times too large.", "known_error": "In our tests in r²SCAN, a cell about twice as large moved 35 shifts at 16 charged defects by a mean 0.02 eV (1.5% of their mean size) and at most 0.08, and 12 shifts at 6 neutral ones by a mean 0.04 eV (6%) and at most 0.15, at a deep defect in silicon. A cutoff of 600 eV with harder PAW files for the light elements moved 20 shifts by a mean 0.01 eV (0.7%). Like atoms' core levels in the perfect cells differ by up to 0.04 eV, and mostly by under 0.01, so a shift of under 0.1 eV means little. Searching 61 defects again, with three times the random moves, found a lower state at 7 of their 183 stable charges (4%).", "notes": ["In our tests on a few gas molecules, the frozen core of this PAW file for Si made Si 2p shifts about 10% larger than all-electron ΔSCF's in PySCF with bonds to F or Cl, and about 20% with bonds to O."], "lines": [{"line": "Si 2p", "atom": "Si1", "which": "part of the defect itself, on no site of Si's own or sharing one", "neighbours_in_r²SCAN": "4 Si at 2.18 to 2.61 Å and 1 N at 2.81 Å", "Bader_charge_in_r²SCAN_e": 0.9, "against": "the line of Si in the perfect crystal", "shift_eV": {"r²SCAN": -5.62, "HSE06": -5.55, "PBEsol": -5.13}, "agreement_between_methods": "The three methods agree on the sign. They span 0.49 eV, or 9% of their mean size.", "parts_in_r²SCAN_eV": {"initial_state": -4.73, "screening": -0.89}, "alignment_and_images_included_in_r²SCAN_eV": -0.79, "reference_sites_in_r²SCAN": [{"neighbours": "4 N at 1.73 to 1.74 Å", "Bader_charge_e": 3.08}]}, {"line": "N 1s", "atom": "N10", "which": "of the N at and around the defect, the one with the largest initial-state shift, which is on or near a site of its own, 2.8 Å from the nearest part of the defect", "neighbours_in_r²SCAN": "3 Si at 1.66 to 1.82 Å", "Bader_charge_in_r²SCAN_e": -2.31, "against": "the line of N on the same kind of site in the perfect crystal", "shift_eV": {"r²SCAN": -2.1, "HSE06": -2.09, "PBEsol": -1.99}, "shift_from_the_mean_line_of_all_its_sites_eV": {"r²SCAN": -1.99, "HSE06": -1.99, "PBEsol": -1.89}, "agreement_between_methods": "The three methods agree on the sign. They span 0.11 eV, or 5% of their mean size.", "parts_in_r²SCAN_eV": {"initial_state": -1.82, "screening": -0.28}, "alignment_and_images_included_in_r²SCAN_eV": -0.76, "reference_sites_in_r²SCAN": [{"is_this_atom's": true, "share": 0.75, "neighbours": "3 Si at 1.73 to 1.74 Å", "Bader_charge_e": -2.31, "shift_from_the_mean_eV": 0.1}, {"share": 0.25, "neighbours": "3 Si at 1.73 Å", "Bader_charge_e": -2.31, "shift_from_the_mean_eV": -0.3}]}], "structure_in_r²SCAN": {"shape": "One Si lies between the sites, with 4 Si at 2.18 to 2.61 Å and 1 N at 2.81 Å. A 3-fold site of N is empty, 1.15 Å from the Si. A 3-fold site of N is empty, 2.26 Å from the Si. The two empty sites are 2.81 Å apart. Of the host's other atoms, these have drawn together: Si–Si from 3.05 to 2.40 Å. The empty site of N is of kind 1 of 2, which has 3 Si at 1.73 to 1.74 Å in the perfect crystal. The empty site of N is of kind 1 of 2, which has 3 Si at 1.73 to 1.74 Å in the perfect crystal.", "largest_force_eV_per_Å": 0.03, "triplet_above_the_closed_shell_at_this_structure_and_k_point_eV": 1.63, "nearest_and_most_shifted_atoms": {"columns": "atom, x, y and z (Å from the defect's middle), Bader charge (e), and initial-state shift (eV; N 1s and Si 2p) from its own site in the perfect crystal, or for one of the defect's own atoms from its reference", "rows": ["Si1 0.296 -0.583 0.352 +0.90 -4.73", "Si2 1.095 1.679 -2.211 +2.06 -1.33", "Si3 -0.726 0.410 -1.297 +1.04 -2.45", "Si4 1.323 1.808 0.536 +1.86 -2.26", "Si5 -0.731 0.363 2.047 +1.80 -1.98", "Si6 -0.632 -2.558 0.481 +1.78 -1.64", "N7 2.802 1.025 -2.295 -2.29 -0.76", "N8 -2.221 1.331 -0.975 -2.31 -0.85", "N9 1.483 3.440 -2.339 -2.30 -0.86", "N10 0.519 1.568 2.152 -2.31 -1.82", "N11 -2.270 -3.144 0.527 -2.33 -0.75", "N12 -2.222 1.311 2.025 -2.31 -0.85", "N13 2.999 1.166 0.614 -2.32 -1.26", "N14 0.116 -3.141 -1.029 -2.31 -1.08", "N15 -0.779 -0.674 3.494 -2.32 -0.90", "N16 0.139 -3.046 2.028 -2.31 -0.99", "N17 0.525 1.262 -3.906 -2.31 -1.45", "N18 -0.977 -0.798 -2.577 -2.34 -1.45"]}, "primitive_cell_Å": ["0.0000 0.0000 -2.9061", "3.8027 -6.5865 0.0000", "-7.6055 0.0000 0.0000"], "supercell_matrix": [[0, 2, 1], [0, 1, -1], [-4, -1, 0]], "nearest_image_Å": 13.2}, "run_times": ["r²SCAN relaxation in VASP, with core levels and a triplet's single point (167 atoms): 693 s on 16 vCPUs (AMD EPYC).", "r²SCAN relaxation of the perfect cell in VASP, with core levels and Bader charges (168 atoms): 447 s on 16 vCPUs (AMD EPYC).", "r²SCAN single point in VASP, and its Bader charges in critic2, 2 runs (167 to 168 atoms): 230 to 265 s each on 16 vCPUs (AMD EPYC, Intel Xeon).", "r²SCAN single points without a core hole and with each, in VASP, from a semilocal warm-up, 3 runs (167 to 168 atoms): 382 to 920 s each on 16 vCPUs (AMD EPYC).", "HSE06 single point without a core hole, in VASP, from a semilocal warm-up, 2 runs (167 to 168 atoms): 684 to 792 s each on 16 vCPUs (AMD EPYC, Intel Xeon).", "HSE06 single point with a core hole, in VASP, from a semilocal warm-up, 5 runs (167 to 168 atoms): 758 to 900 s each on 16 vCPUs (AMD EPYC, Intel Xeon).", "PBEsol single points without a core hole and with each, in VASP, from a semilocal warm-up, 3 runs (167 to 168 atoms): 148 to 483 s each on 16 vCPUs (AMD EPYC, Intel Xeon).", "PBEsol single point without a core hole, in VASP, from a semilocal warm-up (168 atoms): 168 s on 16 vCPUs (AMD EPYC)."]}